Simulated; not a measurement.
{"formula": "KAsSe2", "space_group": "Cc", "property": "relaxed structure and ground state", "method": {"name": "r²SCAN", "program": "ABINIT 10.8.3", "in_general": "The crystal is relaxed with density functional theory in ABINIT, a plane-wave PAW code, using r²SCAN, a meta-GGA functional, with spin. DFT starts from a learned potential's guess (PET-MAD or PET-OMat) where that lies near the starting structure, and from the starting structure too where the guess goes far. A few collinear magnetic orders are tried wherever a moment survives, and the relaxation keeps the starting symmetry unless such an order lowers it. All this is at 0 K, for perfectly ordered crystals, without zero-point energy, spin–orbit coupling, a Hubbard U or long-range dispersion forces. ABINIT's PAW files are the JTH set, which was made with PBE.", "caveats": ["It is sometimes given in P1, a subgroup of this structure's Cc."]}, "structure": {"cell": {"a": 7.844, "b": 10.763, "c": 12.763, "beta": 107.98}, "sites": [["K", "4a", 0, 0.0193, 0], ["K", "4a", 0.0623, 0.2777, 0.7609], ["As", "4a", 0.0115, 0.4255, 0.4421], ["As", "4a", 0.0707, 0.3481, 0.1746], ["Se", "4a", 0.306, 0.4883, 0.2101], ["Se", "4a", 0.3468, 0.2212, 0.0005], ["Se", "4a", 0.3474, 0.0481, 0.7447], ["Se", "4a", 0.3882, 0.1231, 0.4808]], "relaxed_in": "r²SCAN", "starting_structure": "a calculated one from the Materials Project", "before_relaxation": {"space_group": "Cc", "cell": {"a": 7.836, "b": 10.796, "c": 12.763, "beta": 107.81}, "sites": [["K", "4a", 0, 0.014, 0], ["K", "4a", 0.0596, 0.2744, 0.7615], ["As", "4a", 0.0119, 0.4261, 0.4442], ["As", "4a", 0.0746, 0.3511, 0.1783], ["Se", "4a", 0.3071, 0.4932, 0.2112], ["Se", "4a", 0.3431, 0.2189, 0.0012], ["Se", "4a", 0.3488, 0.0459, 0.7471], ["Se", "4a", 0.3921, 0.1241, 0.4842]]}}, "values": {"volume_Å3_per_atom": 32.03, "density_g_per_cm3": 3.53, "formation_energy_eV_per_atom": -0.726, "band_gap_eV": 1.85, "least_direct_gap_eV": 1.93, "magnetic_order": "none"}, "measured": ["Measured at an unlisted temperature: a = 7.750 Å, b = 10.576 Å, c = 12.627 Å and β = 107.87° (Sheldrick and Häusler, Zeitschrift für anorganische und allgemeine Chemie 561, 139, 1988; COD 1540955). The relaxed volume is 4.0% larger. In the measured cell, the relaxed fractional coordinates put every atom within 0.07 Å of its measured place."], "notes_on_the_results": {"notes": ["Relaxed KAsSe₂: space group Cc, 16 atoms in the primitive cell, 32.03 Å³ per atom, 3.53 g/cm³", "Neighbours: K1 has 7 Se at 3.43 to 3.94 Å and 1 As at 3.72 Å [1 more As at 4.13 Å]. K2 has 7 Se at 3.23 to 3.64 Å and 1 As at 3.91 Å [1 more As at 4.03 Å]. As1 and As2 have 3 Se at 2.30 to 2.47 Å and 1 K at 3.72 to 3.91 Å. Se1 and Se2 have 1 As at 2.30 to 2.32 Å and 4 K at 3.23 to 3.54 Å. Se3 and Se4 have 2 As at 2.45 to 2.47 Å (96 to 100° apart) and 3 K at 3.34 to 3.94 Å.", "Formation energy: −0.726 eV per atom, from bcc K (space group Im-3m), black As (space group Cmce, not its usual form) and trigonal Se (space group P3_121).", "Magnetism: no moments survive from a start with parallel spins.", "Band gap (r²SCAN): 1.85 eV, indirect, from a point near k = (0, 0.35, 0) to a point near k = (0.02, 1, −0.17). The least direct gap is 1.93 eV, at a point near k = (0.02, 1, −0.17). Here k is in the reciprocal axes of the conventional cell."]}, "run_times": {"this_calculation": ["The learned potential PET-MAD, first guess at the structure, which DFT may not use (16 atoms): 12 s on 4 vCPUs (Intel Xeon).", "ABINIT, r²SCAN single point, 2 runs (16 atoms): 7.0 min (45 k-points) and 7.6 min (12 k-points, spin-polarised, light settings) on 16 vCPUs (AMD EPYC).", "The learned potential PET-OMat, finite-difference Hessian to precondition DFT's relaxation (16 atoms): 15 s on 4 vCPUs (Intel Xeon).", "ABINIT, r²SCAN relaxation (16 atoms, 12 k-points, 4 steps): 14 min on 16 vCPUs (AMD EPYC).", "ABINIT, r²SCAN single point with band energies (16 atoms, 24 k-points, bands at 86 k-points): 14 min on 16 vCPUs (AMD EPYC).", "Together these used 11 vCPU-hours."]}}